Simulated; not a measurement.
{"material": "amorphous SiO₂/largely crystalline HfO₂ with an oxide layer of 50% Sr and 50% Ti", "family": "dipole layers between amorphous silica and largely crystalline hafnia", "design": {"dopant": "Sr", "codopant": "Ti", "share": 50}, "added_cations_1e14_per_cm2": {"Sr": 3.63, "Ti": 3.63}, "method": "Learned potentials made this structure. NEP89 quenched the two films, and PET-MAD relaxed them, and then, with every mass set to 25 u, melted the middle of the stack at 5000 K, held it at 3200 K for 4.5 ps, cooled it to 1400 K in 9 ps and then to 100 K, and relaxed it. r²SCAN at 500 eV (PAW, Γ point, dipole correction) then relaxed it for up to 12 steps, towards 0.12 eV/Å. Atoms tagged 0 stayed where the potentials put them, and those tagged 2 moved as one body. The undoped stacks' and crystalline oxides' values were calculated beforehand in the DFT code, with the same PAW files. A threshold shift is the vacuum step of a blank, which is the same stack with a layer of HfO₂, less this stack's.", "check_against_measurements": "This method missed its check: for six elements, differences between mean shifts were 0.32 V off, where 0.25 was allowed and predicting no change gives 0.44. That supports a large change's direction, and not its size. The other quantities are unchecked. Measured with Sr alone, in other stacks: the most negative of five caps of unknown dose (Kirsch et al., Applied Physics Letters, 2008), whose shifts were 0.25 to 0.6 V in size (Sivasubramani et al., VLSI Symposium 2007). Measured with Ti alone, in other stacks: about +0.25 V for 1 nm of its oxide (Maeng et al., Applied Physics Letters 96, 082905, 2010).", "limits": "There is no silicon channel, gate metal or fixed charge, and the layer was put at the interface by hand. The potentials have no explicit long-range electrostatics. PET-MAD's energies favour large dipoles more than r²SCAN's do, so it probably exaggerates differences between layers. The slab's free faces can set its gap. The melt's height is fixed by an assumed volume for each oxide, which the added thickness mostly repeats.", "note": "This is one small glass. Its step scatters from glass to glass by 0.6 to 1.2 V, depending on the layer, so only the mean of many is a prediction. A state's shares are as the DFT code divides it among the atoms, and another division would give other shares.", "zero_of_the_shifts": "The blank only adds HfO₂ to HfO₂, which should shift nothing, yet its vacuum step lies 0.26 ± 0.05 V from that of the stack with no layer, for an unknown cause. So the zero of these shifts is unsure by about that much, and those from the blank were mostly more negative than the measured ones.", "threshold_shift_of_all_cells_V": {"mean": -0.597, "standard_error": 0.075, "cells": 128, "mean_from_the_stack_with_no_layer": -0.332}, "r2SCAN": {"vacuum_step_hafnia_less_silica_eV": -1.554, "slab_gap_eV": 2.906, "highest_filled_state_shares": {"O": 0.94, "Si": 0.02, "Hf": 0.0, "Ti": 0.01, "Sr": 0.03}, "lowest_empty_state_shares": {"O": 0.2, "Si": 0.0, "Hf": 0.04, "Ti": 0.75, "Sr": 0.0}, "threshold_shift_V": 1.007, "largest_force_left_eV_per_angstrom": 0.095, "dopants": {"Sr": {"effective_coordination_number": 5.77, "oxygen_bond_angstrom": 2.531, "share_of_its_oxygens_on_Si": 0.48, "share_of_its_oxygens_on_Hf": 0.57}, "Ti": {"effective_coordination_number": 4.11, "oxygen_bond_angstrom": 1.852, "share_of_its_oxygens_on_Si": 0.38, "share_of_its_oxygens_on_Hf": 0.56}}, "Si_O_Si_bridges": 40, "oxygens_on_one_Si": 16, "O_O_bonds": 0}, "structure_from_the_learned_potentials": {"cell_angstrom": [10.5, 10.5, 29.0], "elements": "O O Si Si O O O O O Si O O O Si Si Si O O Si O Si O O Si O Si O Si O O O O O O O Si Si O Si O Si Si Si O O O Si Si O Si O O O O Si O O Si O O O O O O Si O O O O O Si O Hf O O O O Hf Hf Hf O O O O O Hf O Hf O Hf O O O O Hf Hf O O Hf O O O Hf Hf Hf O O O O Hf O O Hf O O Hf Hf O O O O O O O O Hf O Hf O O O O Hf O O O Hf Hf O Hf O O Hf O Ti O Sr Ti Ti O O O O O O Sr Ti O Sr O Sr O O O", "tags": "01011100010100111110101100111011011000000010000101000001101110110101001122121222111121212111222212121112122211222112112212211112111212212221121211111111111111111111", "positions_angstrom": [[4.548, 9.423, 6.217], [9.841, 3.464, 9.296], [1.286, 8.733, 8.826], [0.67, 2.595, 9.657], [3.652, 4.838, 14.834], [3.368, 1.002, 10.573], [8.358, 1.677, 8.387], [8.595, 7.397, 7.68], [8.01, 4.345, 7.492], [4.081, 6.697, 10.198], [7.079, 8.586, 5.727], [0.662, 1.525, 10.865], [4.397, 6.359, 8.604], [4.321, 5.8, 7.107], [4.143, 8.572, 15.336], [5.015, 3.913, 14.606], [8.922, 8.576, 10.032], [7.876, 4.754, 11.845], [9.187, 5.611, 11.367], [0.946, 1.65, 8.369], [9.363, 7.341, 9.083], [2.76, 8.645, 8.139], [5.877, 1.121, 9.614], [2.16, 4.916, 14.153], [8.089, 6.135, 5.501], [7.242, 4.876, 6.148], [4.868, 9.699, 16.242], [4.417, 1.909, 9.69], [3.262, 9.279, 14.148], [6.336, 0.711, 5.245], [4.072, 8.199, 10.625], [2.691, 5.95, 10.704], [6.229, 2.314, 7.284], [0.597, 9.407, 14.469], [2.27, 4.178, 12.69], [0.662, 1.818, 6.758], [0.393, 9.435, 6.151], [3.767, 2.085, 8.219], [6.037, 2.273, 5.687], [2.039, 2.406, 6.182], [8.977, 3.139, 7.956], [6.831, 1.205, 8.285], [1.863, 0.437, 11.012], [0.237, 0.528, 5.852], [6.647, 10.227, 7.664], [4.456, 2.57, 5.546], [3.451, 2.866, 6.802], [8.56, 8.479, 11.625], [1.895, 8.942, 5.71], [1.768, 4.755, 11.246], [9.952, 2.892, 6.673], [6.951, 3.549, 5.175], [3.434, 4.455, 7.084], [9.718, 8.455, 5.558], [8.378, 7.651, 6.093], [4.923, 3.3, 10.331], [1.842, 3.635, 10.053], [3.227, 8.516, 6.564], [1.993, 0.814, 15.357], [9.31, 7.054, 12.224], [1.999, 0.239, 12.604], [3.613, 6.975, 6.237], [1.595, 6.403, 13.861], [5.33, 5.928, 10.995], [6.135, 9.835, 6.167], [8.886, 5.993, 9.822], [0.512, 7.299, 9.003], [7.172, 0.02, 14.257], [0.296, 9.447, 7.764], [5.799, 5.492, 6.541], [1.958, 10.231, 14.128], [1.449, 9.605, 10.188], [1.466, 0.142, 22.295], [5.301, 8.896, 21.816], [3.832, 6.138, 18.666], [0.098, 0.146, 23.768], [0.912, 7.145, 19.868], [9.303, 1.892, 23.395], [1.465, 7.142, 22.294], [9.303, 8.891, 23.398], [0.526, 6.975, 16.485], [7.02, 2.001, 18.359], [0.756, 1.886, 17.651], [9.159, 5.722, 18.434], [5.346, 7.145, 23.774], [7.532, 7.045, 18.43], [8.158, 0.142, 23.823], [5.193, 5.181, 19.657], [2.578, 1.892, 22.011], [10.247, 4.973, 16.471], [6.327, 6.98, 20.127], [6.259, 8.876, 18.313], [0.098, 7.145, 23.768], [8.158, 3.643, 23.822], [4.05, 8.891, 23.399], [6.714, 7.142, 22.3], [7.274, 7.285, 16.527], [0.05, 5.398, 21.811], [0.351, 1.918, 19.671], [7.826, 1.893, 22.012], [9.656, 1.03, 15.159], [9.387, 3.449, 19.642], [0.18, 5.204, 19.676], [1.465, 3.642, 22.294], [4.699, 9.202, 19.57], [8.157, 7.142, 23.825], [5.346, 0.144, 23.772], [7.827, 5.393, 22.011], [2.89, 8.609, 18.967], [5.414, 1.966, 19.694], [7.828, 8.892, 22.012], [5.346, 3.644, 23.774], [4.05, 5.392, 23.4], [1.379, 3.61, 20.217], [0.494, 9.632, 17.541], [4.051, 1.891, 23.401], [6.767, 9.1, 15.885], [9.473, 0.433, 19.581], [0.051, 8.897, 21.811], [5.3, 5.397, 21.817], [8.843, 8.518, 19.078], [0.098, 3.644, 23.766], [2.905, 3.643, 23.822], [5.434, 8.013, 14.506], [6.608, 3.653, 20.26], [7.792, 10.318, 18.758], [4.284, 3.424, 19.014], [6.715, 0.141, 22.3], [6.452, 0.12, 20.244], [8.798, 3.592, 16.942], [8.683, 8.478, 14.738], [2.906, 0.142, 23.823], [2.316, 7.043, 17.839], [0.05, 1.897, 21.809], [2.579, 8.893, 22.008], [4.186, 0.508, 19.126], [9.302, 5.392, 23.396], [6.714, 3.643, 22.3], [5.299, 1.898, 21.816], [0.035, 7.382, 14.623], [1.391, 0.215, 20.202], [2.905, 7.142, 23.821], [0.299, 9.149, 19.479], [2.578, 5.393, 22.01], [5.984, 4.361, 11.4], [9.275, 9.778, 12.304], [2.97, 2.911, 16.841], [0.446, 0.571, 16.4], [7.914, 3.723, 18.533], [6.372, 4.479, 15.214], [6.653, 5.128, 18.248], [0.169, 4.998, 11.501], [4.733, 2.469, 15.233], [7.906, 10.45, 16.83], [7.053, 8.287, 12.015], [7.178, 6.356, 14.006], [8.932, 10.156, 14.062], [1.276, 5.098, 17.988], [5.084, 9.474, 12.231], [5.318, 3.941, 12.971], [7.217, 2.14, 15.667], [3.232, 7.567, 16.184], [1.228, 4.175, 15.3], [9.41, 5.741, 14.863]]}, "structure_after_r2SCAN": {"cell_angstrom": [10.5, 10.5, 29.0], "elements": "O O Si Si O O O O O Si O O O Si Si Si O O Si O Si O O Si O Si O Si O O O O O O O Si Si O Si O Si Si Si O O O Si Si O Si O O O O Si O O Si O O O O O O Si O O O O O Si O Hf O O O O Hf Hf Hf O O O O O Hf O Hf O Hf O O O O Hf Hf O O Hf O O O Hf Hf Hf O O O O Hf O O Hf O O Hf Hf O O O O O O O O Hf O Hf O O O O Hf O O O Hf Hf O Hf O O Hf O Ti O Sr Ti Ti O O O O O O Sr Ti O Sr O Sr O O O", "tags": "01011100010100111110101100111011011000000010000101000001101110110101001122121222111121212111222212121112122211222112112212211112111212212221121211111111111111111111", "positions_angstrom": [[4.548, 9.423, 6.217], [9.838, 3.453, 9.301], [1.286, 8.733, 8.826], [0.678, 2.596, 9.652], [3.772, 4.796, 14.724], [3.386, 1.024, 10.568], [8.358, 1.677, 8.387], [8.595, 7.397, 7.68], [8.01, 4.345, 7.492], [4.093, 6.688, 10.2], [7.079, 8.586, 5.727], [0.693, 1.54, 10.873], [4.397, 6.359, 8.604], [4.321, 5.8, 7.107], [4.27, 8.551, 15.285], [5.115, 3.833, 14.564], [8.936, 8.567, 10.03], [7.912, 4.733, 11.806], [9.232, 5.577, 11.332], [0.946, 1.65, 8.369], [9.37, 7.335, 9.077], [2.76, 8.645, 8.139], [5.882, 1.124, 9.615], [2.265, 4.851, 14.081], [8.089, 6.135, 5.501], [7.242, 4.876, 6.148], [5.012, 9.688, 16.164], [4.427, 1.921, 9.678], [3.422, 9.237, 14.054], [6.336, 0.711, 5.245], [4.129, 8.194, 10.613], [2.685, 5.968, 10.68], [6.229, 2.314, 7.284], [0.764, 9.289, 14.428], [2.336, 4.12, 12.617], [0.662, 1.818, 6.758], [0.393, 9.435, 6.151], [3.767, 2.085, 8.219], [6.037, 2.273, 5.687], [2.039, 2.406, 6.182], [8.977, 3.139, 7.956], [6.831, 1.205, 8.285], [1.888, 0.442, 11.003], [0.237, 0.528, 5.852], [6.647, 10.227, 7.664], [4.456, 2.57, 5.546], [3.451, 2.866, 6.802], [8.648, 8.441, 11.634], [1.895, 8.942, 5.71], [1.802, 4.734, 11.202], [9.952, 2.892, 6.673], [6.951, 3.549, 5.175], [3.434, 4.455, 7.084], [9.718, 8.455, 5.558], [8.378, 7.651, 6.093], [4.952, 3.33, 10.263], [1.865, 3.639, 9.988], [3.227, 8.516, 6.564], [2.161, 0.702, 15.334], [9.404, 7.012, 12.189], [2.045, 0.227, 12.589], [3.613, 6.975, 6.237], [1.708, 6.344, 13.817], [5.297, 5.898, 11.067], [6.135, 9.835, 6.167], [8.908, 5.975, 9.799], [0.512, 7.299, 9.003], [7.31, -0.04, 14.241], [0.296, 9.447, 7.764], [5.799, 5.492, 6.541], [2.091, 10.152, 14.081], [1.465, 9.611, 10.182], [1.598, 0.035, 22.262], [5.433, 8.789, 21.783], [3.952, 5.736, 18.314], [0.229, 0.038, 23.735], [1.055, 7.039, 19.784], [9.435, 1.784, 23.363], [1.597, 7.035, 22.261], [9.435, 8.783, 23.365], [0.654, 6.847, 16.47], [7.14, 1.882, 18.321], [0.947, 1.813, 17.637], [9.248, 5.599, 18.419], [5.478, 7.038, 23.741], [7.635, 6.942, 18.361], [8.29, 0.034, 23.791], [5.281, 5.038, 19.578], [2.71, 1.785, 21.979], [10.348, 4.854, 16.41], [6.301, 6.957, 20.025], [6.454, 8.802, 18.184], [0.23, 7.037, 23.736], [8.289, 3.535, 23.79], [4.182, 8.783, 23.366], [6.846, 7.035, 22.267], [7.438, 7.165, 16.472], [0.182, 5.29, 21.778], [0.526, 1.796, 19.64], [7.958, 1.785, 21.979], [9.867, 0.924, 15.184], [9.53, 3.322, 19.601], [0.301, 5.089, 19.624], [1.597, 3.535, 22.262], [4.985, 9.002, 19.596], [8.289, 7.034, 23.792], [5.478, 0.036, 23.74], [7.958, 5.286, 21.978], [3.288, 8.26, 19.002], [5.535, 1.8, 19.675], [7.96, 8.784, 21.979], [5.478, 3.536, 23.741], [4.182, 5.284, 23.367], [1.512, 3.511, 20.191], [0.737, 9.502, 17.554], [4.182, 1.783, 23.368], [6.902, 9.009, 15.861], [9.625, 0.342, 19.507], [0.183, 8.789, 21.779], [5.432, 5.289, 21.784], [8.949, 8.412, 19.045], [0.229, 3.536, 23.734], [3.037, 3.536, 23.79], [5.56, 7.93, 14.506], [6.726, 3.553, 20.221], [7.946, 10.247, 18.679], [4.372, 3.255, 19.095], [6.847, 0.034, 22.268], [6.663, -0.006, 20.223], [8.899, 3.476, 16.905], [8.821, 8.408, 14.725], [3.038, 0.034, 23.79], [2.486, 6.904, 17.784], [0.182, 1.79, 21.777], [2.711, 8.785, 21.975], [4.351, 0.306, 19.21], [9.434, 5.284, 23.364], [6.846, 3.535, 22.267], [5.431, 1.79, 21.783], [0.168, 7.298, 14.629], [1.521, 0.078, 20.173], [3.036, 7.034, 23.789], [0.37, 9.033, 19.456], [2.71, 5.285, 21.977], [6.009, 4.332, 11.38], [9.385, 9.727, 12.313], [3.088, 3.07, 16.923], [0.666, 0.475, 16.406], [8.051, 3.614, 18.514], [6.485, 4.409, 15.128], [6.763, 5.018, 18.219], [0.201, 4.938, 11.475], [4.809, 2.443, 15.293], [8.091, 10.358, 16.762], [7.151, 8.223, 12.044], [7.302, 6.296, 13.968], [9.069, 10.097, 14.08], [1.355, 4.934, 17.936], [5.214, 9.452, 12.177], [5.405, 3.73, 12.92], [7.279, 2.048, 15.667], [3.317, 7.59, 16.136], [1.349, 4.107, 15.238], [9.53, 5.654, 14.823]]}, "run_times": ["melt and quench of 2 cells with the learned potential PET-MAD, 64 runs (164 atoms): 2,207 to 5,026 s each on 4 vCPUs (AMD EPYC, Intel Xeon).", "r²SCAN relaxation, 128 runs (164 atoms): 118 to 1,129 s each on 16 vCPUs (AMD EPYC, Intel Xeon).", "HSE06 single point, 4 runs (164 atoms): 443 to 894 s each on 16 vCPUs (AMD EPYC, Intel Xeon)."]}